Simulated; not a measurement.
{"molecule": "InMe(OEt)", "what": "The cross section and rate for the ionisation of ethoxo(methyl)indium by electrons, with its polarisability, in the gas", "formula": "C3H8InO", "ligands": {"Me": "methyl", "OEt": "ethoxo"}, "about": "Each species is calculated as one molecule in vacuum, in its lowest form found. Molecules are chosen to fill series, and some have never been made.", "series": ["The ions of MMe(OEt), in the gas", "The ions of In(OEt)X, in the gas", "The ions of InMeX, in the gas", "The ions of InMeₙ(OEt), in the gas", "The ions of InMe₂₋ₙ(OEt)ₙ, in the gas"], "method": {"structure": "The lowest form found of the neutral, a doublet, from starts that the learned potential OrbMol-v2 proposed. It was relaxed in ωB97X-D3(BJ), in PySCF.", "cross_section": "The binary-encounter-Bethe (BEB) model of Kim and Rudd (Phys. Rev. A 50, 3954), a formula with no fitted constant, on the binding and kinetic energies of Hartree–Fock orbitals from PySCF 2.15.1. Those are in def2-TZVP. The level with the largest share (99%) of the orbital that ωB97X-D3(BJ)'s ion lacks is moved to ωB97M-V's vertical ionisation energy, as is any that lies above that, and the others keep Hartree–Fock's energies, which are often too deep. The rates depend strongly on those levels, so they're rougher than the peak. It's the total over all the ions that a collision gives, but leaves out excitation followed by autoionisation. Orbitals of like energies are listed together. Atoms beyond Ne have that basis uncontracted, and SBKJC core potentials, after Huo and Kim (Chem. Phys. Lett. 319, 576). Ionisation from those cores is left out.", "on_G₀W₀'s_levels": "The same sum, on ωB97X-D3(BJ)'s orbitals in that basis, with their binding energies from PySCF's G₀W₀ (density-fitted, by analytic continuation), and with no level moved. Each estimates a band of the photoelectron spectrum, without spin–orbit coupling, though beyond about 20 eV a real band often breaks up into satellites. Levels that DFT puts deeper than 40 eV only keep DFT's energies, and are marked so. A level's make-up is Löwdin's, in the free atoms' orbitals. Each spin has levels of its own, which only roughly stand for the ion's multiplets.", "dipole_and_polarisability": "ωB97M-V without its VV10 term, in PySCF, with all electrons in x2c-TZVPPall and diffuse functions. The polarisability is the electronic part alone, from the dipole in small static fields."}, "checks_against_measurements": ["On 13 measured peak cross sections of main-group molecules (etchants, CO2 and halides of Si, Ga, Ge and Sn), BEB on Hartree–Fock's levels is off by a mean of 1.54 Å² (20.6%), and it misses the limits that were set beforehand (20% in values, 50% in their differences, and 85% of those with the right sign). Its mean signed error is -9.8%, and its largest is 3.71 Å². Its differences between related molecules are 38% off, and 10 of the 11 that are clearly not zero have the right sign. On those 13, BEB on G₀W₀'s levels is off by 22.7%, and misses the limits too. On 7 more (alcohols, oxides of nitrogen and C2H2), which are too few to judge, the two are off by 12.5% and 20.6%, or 16.1% and 19.5% with a rough value for SiMe4.", "The rates, and the cross sections away from the peak, aren't checked.", "On 240 measured photoelectron bands up to 20 eV, of 50 small closed-shell molecules with no metal (matched in order), G₀W₀ is off by a mean of 0.24 eV (1.6%) and at most 1.0 eV, which passes the limit of 3% that was set beforehand. On 58 measured first bands of closed shells, many with heavy atoms, G₀W₀ is off by a mean of 0.15 eV (1.3%) and at most 0.5 eV, which passes the limit of 3% that was set beforehand. Radicals' aren't checked.", "On 16 measured polarisabilities (of hydrides, halides, three metallocenes and OsO4), ωB97M-V is off by a mean of 0.31 Å³ (3.6%), which passes the limit of 6% that was set beforehand, as do its trends. It had no case like this one, so this counts as unchecked."], "vertical_ionisation_energy_eV": {"ωB97M-V": 7.45, "PBE0-D3(BJ)": 7.38, "r²SCAN-D4": 7.36, "B2GP-PLYP-D3(BJ)": 7.35, "CCSD(T)": 7.36}, "Hartree–Fock_orbitals_[binding_eV,kinetic_eV,electrons]": [[8.0, 25.8, 1, "moved to the ionisation energy"], [10.1, 38.8, 1], [10.9, 53.4, 2], [11.2, 45.0, 1], [11.4, 39.7, 1], [12.5, 34.0, 1], [13.8, 33.4, 3], [14.1, 31.8, 1], [14.9, 30.1, 2], [15.0, 25.8, 2], [15.2, 36.8, 2], [16.2, 36.8, 2], [17.0, 29.6, 2], [21.9, 40.4, 2], [24.5, 38.5, 1], [25.0, 43.1, 1], [26.5, 53.3, 2], [27.7, 119.2, 8], [28.0, 109.4, 2], [34.8, 68.9, 2], [97.1, 89.6, 6], [144.4, 59.7, 2], [305.5, 436.0, 6], [557.7, 794.5, 2]], "BEB_cross_section_Å²": {"8 eV": 0.083, "10 eV": 0.394, "12 eV": 0.922, "15 eV": 2.13, "20 eV": 5.07, "30 eV": 9.28, "50 eV": 13.1, "70 eV": 14.1, "100 eV": 13.9, "200 eV": 11.3, "500 eV": 6.86, "1000 eV": 4.23}, "its_peak": {"eV": 78, "Å²": 14.1}, "BEB_rate_coefficient_for_Maxwellian_electrons_m³_per_s": {"kT = 2 eV": {"value": 5.6e-16, "with_the_methods'_highest_and_lowest_ionisation_energies": [5.6e-16, 5.9e-16]}, "kT = 3 eV": {"value": 3.5e-15, "with_the_methods'_highest_and_lowest_ionisation_energies": [3.5e-15, 3.6e-15]}, "kT = 5 eV": {"value": 2e-14, "with_the_methods'_highest_and_lowest_ionisation_energies": [2e-14, 2e-14]}, "kT = 10 eV": {"value": 9.6e-14, "with_the_methods'_highest_and_lowest_ionisation_energies": [9.6e-14, 9.7e-14]}}, "on_G₀W₀'s_levels": {"G₀W₀_levels_[binding_eV,kinetic_eV,electrons,make-up]": [[7.6, 30.7, 1, "31% In 5s, 26% In 5p"], [9.4, 47.6, 1, "51% O 2p, 24% C 2p"], [9.5, 56.2, 2, "72% O 2p"], [10.0, 47.8, 1, "47% O 2p, 27% C 2p"], [11.0, 36.6, 1, "40% C 2p, 25% In 5s"], [11.7, 37.5, 1, "43% C 2p, 20% In 5s"], [12.9, 33.7, 2, "46% C 2p, 36% H 1s"], [13.2, 31.1, 2, "53% C 2p, 32% H 1s"], [13.9, 29.9, 2, "56% C 2p, 31% H 1s"], [14.1, 26.4, 2, "58% C 2p, 38% H 1s"], [14.1, 35.4, 2, "56% C 2p"], [15.0, 37.2, 2, "45% C 2p, 26% O 2p"], [15.7, 29.9, 2, "53% C 2p, 22% H 1s"], [19.6, 42.5, 2, "31% H 1s, 30% C 2s"], [21.8, 46.3, 2, "44% C 2s, 35% H 1s"], [23.2, 70.4, 1, "33% In 4d, 30% C 2s"], [23.3, 68.0, 1, "32% C 2s, 31% In 4d"], [24.2, 118.5, 7, "97% In 4d"], [24.3, 91.8, 2, "66% In 4d"], [24.4, 103.0, 1, "79% In 4d"], [29.3, 68.9, 2, "62% O 2s"], [84.8, 89.8, 6, "100% In 4p", "DFT's"], [127.9, 60.5, 2, "99% In 4s", "DFT's"], [279.6, 435.6, 6, "99% C 1s", "DFT's"], [521.7, 793.9, 2, "100% O 1s", "DFT's"]], "BEB_cross_section_Å²": {"8 eV": 0.057, "10 eV": 0.414, "12 eV": 1.16, "15 eV": 2.76, "20 eV": 6.15, "30 eV": 10.9, "50 eV": 15.0, "70 eV": 16.0, "100 eV": 15.6, "200 eV": 12.7, "500 eV": 7.65, "1000 eV": 4.7}, "its_peak": {"eV": 76, "Å²": 16.0}, "BEB_rate_coefficient_for_Maxwellian_electrons_m³_per_s": {"kT = 2 eV": 6.5e-16, "kT = 3 eV": 4.2e-15, "kT = 5 eV": 2.4e-14, "kT = 10 eV": 1.1e-13}, "agreement": "Its first level, at 7.56 eV, is 2% above ωB97M-V's vertical ionisation energy. Its peak is 13% above that on Hartree–Fock's levels, and its rate at kT = 3 eV is 21% above theirs."}, "in_ωB97M-V": {"dipole_moment_D": 1.59, "mean_polarisability_Å³": 13.8}, "atoms_in_ωB97X-D3(BJ)_Å": "In 0.000 0.000 0.000; C 0.190 2.099 -0.571; H -0.274 2.737 0.194; H -0.327 2.220 -1.535; H 1.252 2.362 -0.672; C 0.010 -3.215 -1.623; C -1.261 -2.392 -1.443; O -1.010 -1.008 -1.414; H 0.541 -2.906 -2.538; H -0.215 -4.292 -1.698; H 0.691 -3.071 -0.766; H -1.788 -2.727 -0.527; H -1.948 -2.595 -2.287", "run_times": ["ωB97X-D3(BJ) relaxations of a neutral species, with its vibrations, and its single points in four functionals and with spin–orbit coupling, and its ions at that structure, its Hartree–Fock orbitals and its dipole in small fields, in PySCF (13 atoms): 511 s on 8 vCPUs (AMD EPYC).", "ωB97X-D3(BJ) single points of a neutral and its cation, with the neutral's Hartree–Fock orbitals and G0W0 levels, in PySCF (13 atoms): 61 s on 4 vCPUs (AMD EPYC)."]}